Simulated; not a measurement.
{"formula": "NbNi6Te2", "space_group": "I4mm", "property": "plasma frequency and Fermi velocity", "method": {"name": "r²SCAN", "program": "The DFT code and BoltzTraP2 26.3.1", "known_error": "In our tests on 28 metals, its plasma frequencies missed the measured ones by 13% in the median and were mostly too high, most of all in the magnets Fe and FeSn, at 1.7 and 2.6 times the measured."}, "notes": ["BoltzTraP2 interpolated the bands from 456 irreducible k-points. The sums over the Fermi surface are at 300 K, without spin–orbit coupling. The plasma frequency is Drude's, unscreened. All electrons are taken to have one mean free path λ, which isn't calculated. Correlations that make electrons heavier are left out."], "values": {"plasma_frequency_eV": 2.94, "rms_fermi_velocity_1e5_m_per_s": 2.95, "resistivity_times_mean_free_path_1e-16_ohm_m2": 18.9, "lowest_plasma_frequency_eV": 1.94, "highest_plasma_frequency_eV": 3.33, "resistivity_times_mean_free_path_along_best_axis_1e-16_ohm_m2": 14.9, "resistivity_times_mean_free_path_along_worst_axis_1e-16_ohm_m2": 40.8}, "structure": {"cell": {"a": 3.704, "c": 19.441}, "sites": [["Nb", "2a", 0, 0, 0], ["Ni", "2a", 0, 0, 0.19], ["Ni", "2a", 0, 0, 0.4991], ["Ni", "4b", 0, 0.5, 0.0898], ["Ni", "4b", 0, 0.5, 0.4082], ["Te", "2a", 0, 0, 0.3209], ["Te", "2a", 0, 0, 0.6849]], "relaxed_in": "r²SCAN", "starting_structure": "a calculated one, made by putting other elements into a structure from the Materials Project or the Crystallography Open Database and relaxing it with the learned potential PET-OMat"}, "ground_state": {"method": "r²SCAN", "program": "dft", "energy_above_hull_meV_per_atom": 53, "magnetic_order": "none"}, "notes_on_the_results": {"notes": ["The plasma frequency is 3.33 eV in the ab plane and 1.94 along c, with a root mean square of 2.94. On their own k-mesh, these sums have 0.56 states per eV and atom at the Fermi level.", "The resistivity times λ is 14.9 × 10⁻¹⁶ Ω m² in the ab plane and 40.8 along c, with a harmonic mean of 18.9."]}, "run_times": {"this_property": ["r²SCAN single point with band energies, 2 runs (9 atoms, 324 k-points): 25 s (bands at 72 k-points) and 38 s (bands at 157 k-points) on 4 vCPUs (AMD EPYC).", "r²SCAN single point with band energies, 3 runs (9 atoms, 324 k-points): from 24 s (bands at 456 k-points) to 31 s (bands at 320 k-points) on 16 vCPUs (AMD EPYC), summing to 81 s.", "BoltzTraP2, band interpolation and Boltzmann transport, 3 runs (9 atoms): from 4 s (5 bands, 72 irreducible k-points) to 5 s (6 bands, 456 irreducible k-points) on 4 vCPUs (AMD EPYC), summing to 13 s.", "Together these used 27 vCPU-minutes."]}}